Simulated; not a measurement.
{"material": "amorphous SiO₂/largely crystalline HfO₂ with an oxide layer of 50% Ba and 50% Ga", "family": "dipole layers between amorphous silica and largely crystalline hafnia", "design": {"dopant": "Ga", "codopant": "Ba", "share": 50}, "added_cations_1e14_per_cm2": {"Ba": 3.63, "Ga": 3.63}, "method": "Learned potentials made this structure. NEP89 quenched the two films, and PET-MAD relaxed them, and then, with every mass set to 25 u, melted the middle of the stack at 5000 K, held it at 3200 K for 4.5 ps, cooled it to 1400 K in 9 ps and then to 100 K, and relaxed it. r²SCAN at 500 eV (PAW, Γ point, dipole correction) then relaxed it for up to 12 steps, towards 0.12 eV/Å. Atoms tagged 0 stayed where the potentials put them, and those tagged 2 moved as one body. The undoped stacks' and crystalline oxides' values were calculated beforehand in the DFT code, with the same PAW files. A threshold shift is the vacuum step of a blank, which is the same stack with a layer of HfO₂, less this stack's.", "check_against_measurements": "This method missed its check: for six elements, differences between mean shifts were 0.32 V off, where 0.25 was allowed and predicting no change gives 0.44. That supports a large change's direction, and not its size. The other quantities are unchecked. No measured shift was compared for Ba. No measured shift was compared for Ga.", "limits": "There is no silicon channel, gate metal or fixed charge, and the layer was put at the interface by hand. The potentials have no explicit long-range electrostatics. PET-MAD's energies favour large dipoles more than r²SCAN's do, so it probably exaggerates differences between layers. The slab's free faces can set its gap. The melt's height is fixed by an assumed volume for each oxide, which the added thickness mostly repeats.", "note": "This is one small glass. Its step scatters from glass to glass by 0.6 to 1.2 V, depending on the layer, so only the mean of many is a prediction. A state's shares are as the DFT code divides it among the atoms, and another division would give other shares.", "zero_of_the_shifts": "The blank only adds HfO₂ to HfO₂, which should shift nothing, yet its vacuum step lies 0.26 ± 0.05 V from that of the stack with no layer, for an unknown cause. So the zero of these shifts is unsure by about that much, and those from the blank were mostly more negative than the measured ones.", "threshold_shift_of_all_cells_V": {"mean": -0.695, "standard_error": 0.082, "cells": 128, "mean_from_the_stack_with_no_layer": -0.43}, "r2SCAN": {"vacuum_step_hafnia_less_silica_eV": -2.341, "slab_gap_eV": 3.185, "highest_filled_state_shares": {"O": 0.95, "Si": 0.05, "Hf": 0.0, "Ga": 0.0, "Ba": 0.0}, "lowest_empty_state_shares": {"O": 0.4, "Si": 0.0, "Hf": 0.58, "Ga": 0.02, "Ba": 0.0}, "threshold_shift_V": 1.065, "largest_force_left_eV_per_angstrom": 0.169, "dopants": {"Ba": {"effective_coordination_number": 6.33, "oxygen_bond_angstrom": 2.755, "share_of_its_oxygens_on_Si": 0.56, "share_of_its_oxygens_on_Hf": 0.52}, "Ga": {"effective_coordination_number": 4.44, "oxygen_bond_angstrom": 1.897, "share_of_its_oxygens_on_Si": 0.35, "share_of_its_oxygens_on_Hf": 0.59}}, "Si_O_Si_bridges": 43, "oxygens_on_one_Si": 11, "O_O_bonds": 0}, "structure_from_the_learned_potentials": {"cell_angstrom": [10.5, 10.5, 29.0], "elements": "O O O O O O Si O Si Si Si O O O O O Si Si Si O O O O O O Si Si Si O O O Si O O O O Si O O O O Si O O O O Si Si O O Si Si O O Si O O O O O Si Si Si Si O O O Si O O O Si O O Hf O O Hf Hf Hf O O O Hf O O O O Hf O O O Hf O O Hf O O O O Hf O Hf O O Hf O O O O O O Hf Hf Hf O Hf Hf O O O Hf Hf O Hf O O O Hf O Hf O O O O O O O O Hf Hf O O Hf Ga O Ba O O Ba Ga Ga Ga O O Ba Ba O O O O O", "tags": "010001100100101110101101100111011110100001101111011100001100000110101010222211121121122122122121222111221222211122111111122211121211212121222211111111111111111111", "positions_angstrom": [[2.609, 7.785, 8.16], [4.823, 5.149, 12.193], [5.663, 5.964, 8.377], [4.306, 8.141, 6.212], [8.296, 1.01, 6.048], [8.582, 0.526, 10.084], [7.172, 2.178, 13.3], [8.242, 5.737, 7.372], [5.286, 4.387, 8.311], [9.17, 8.29, 16.502], [10.488, 8.053, 6.326], [6.395, 3.799, 7.301], [2.393, 3.193, 9.826], [2.153, 3.563, 5.592], [5.523, 3.905, 9.842], [1.08, 9.929, 9.259], [0.505, 6.249, 11.077], [8.825, 5.439, 5.885], [1.256, 8.373, 8.926], [3.838, 4.085, 7.649], [4.188, 1.372, 9.403], [1.458, 6.211, 12.41], [0.274, 1.742, 5.882], [6.734, 3.324, 12.18], [6.857, 6.645, 11.947], [6.728, 1.001, 6.378], [0.624, 3.317, 6.126], [5.33, 6.682, 12.554], [7.836, 7.024, 9.578], [0.021, 0.11, 11.351], [6.477, 1.127, 8.006], [5.453, 0.43, 9.057], [9.449, 6.596, 11.599], [6.119, 10.485, 10.455], [4.174, 2.748, 11.691], [6.797, 8.0, 7.396], [0.849, 3.493, 9.318], [1.538, 8.068, 5.808], [9.853, 0.628, 8.076], [2.889, 5.972, 6.136], [6.051, 10.086, 5.955], [1.245, 0.31, 12.353], [0.095, 2.198, 9.867], [4.785, 4.361, 5.232], [2.474, 0.956, 11.452], [0.465, 4.869, 10.185], [3.245, 2.003, 10.537], [10.239, 0.556, 9.704], [9.567, 6.902, 5.588], [7.33, 0.712, 12.601], [7.587, 10.437, 11.158], [8.07, 7.353, 11.12], [9.976, 4.324, 5.556], [4.895, 9.647, 8.276], [7.15, 6.618, 8.189], [6.222, 2.207, 5.395], [1.741, 9.412, 13.014], [1.105, 7.509, 10.291], [7.487, 4.775, 5.123], [0.604, 3.731, 7.68], [3.409, 4.463, 6.115], [5.507, 8.925, 6.958], [6.265, 3.812, 5.681], [5.37, 3.81, 11.445], [4.188, 7.704, 12.124], [0.049, 7.833, 7.977], [8.549, 2.676, 13.944], [2.859, 7.511, 6.576], [8.167, 8.788, 15.396], [9.984, 9.557, 5.977], [6.027, 2.164, 14.472], [9.77, 0.587, 6.469], [8.863, 3.532, 21.863], [1.87, 8.783, 21.87], [7.113, 10.197, 22.349], [3.613, 1.137, 23.877], [0.133, 3.946, 20.055], [3.442, 0.436, 18.051], [2.047, 3.168, 19.737], [5.365, 2.284, 23.451], [0.13, 7.329, 19.628], [3.863, 2.033, 19.575], [3.618, 8.828, 23.829], [0.002, 0.474, 17.968], [5.658, 6.842, 14.145], [1.866, 6.061, 22.061], [7.116, 6.388, 23.873], [7.094, 4.712, 20.162], [7.114, 4.946, 22.347], [1.865, 3.533, 21.866], [6.722, 1.835, 17.289], [5.368, 3.53, 21.864], [3.614, 10.196, 22.352], [4.059, 1.812, 16.769], [8.864, 8.781, 21.867], [4.493, 6.339, 15.685], [0.116, 6.387, 23.875], [5.363, 0.809, 22.063], [7.115, 1.138, 23.873], [6.948, 2.102, 20.095], [7.116, 5.718, 18.008], [2.297, 4.382, 18.249], [8.864, 2.284, 23.448], [3.616, 3.579, 23.823], [3.505, 9.581, 16.445], [1.867, 7.532, 23.453], [1.865, 0.811, 22.062], [0.114, 1.139, 23.875], [3.617, 6.386, 23.873], [0.08, 9.874, 20.214], [0.192, 3.963, 14.931], [3.553, 9.874, 20.107], [0.115, 10.198, 22.351], [3.615, 4.946, 22.347], [8.95, 8.427, 19.779], [9.139, 9.292, 17.889], [5.375, 3.257, 19.87], [3.718, 5.776, 18.564], [5.478, 10.12, 18.31], [7.223, 9.875, 20.157], [5.282, 4.361, 18.186], [5.366, 7.533, 23.449], [1.865, 2.284, 23.451], [0.114, 8.829, 23.826], [5.395, 8.655, 19.675], [3.676, 4.61, 20.314], [6.576, 5.003, 16.111], [8.865, 0.808, 22.061], [1.756, 8.542, 19.805], [5.363, 8.781, 21.864], [5.523, 3.085, 16.275], [8.566, 4.33, 18.068], [5.366, 6.058, 22.058], [2.703, 6.744, 17.119], [7.112, 8.83, 23.823], [9.029, 1.448, 18.898], [7.115, 3.581, 23.825], [7.14, 7.419, 19.416], [0.112, 3.58, 23.822], [0.115, 4.948, 22.348], [8.866, 7.533, 23.452], [8.866, 6.06, 22.061], [5.279, 6.883, 17.566], [8.716, 3.303, 19.728], [10.209, 2.2, 14.702], [0.254, 8.031, 16.112], [0.319, 5.311, 17.095], [1.632, 9.529, 18.066], [8.606, 6.852, 17.114], [5.979, 10.064, 15.453], [2.5, 7.776, 12.916], [7.121, 0.788, 18.786], [2.132, 8.352, 16.239], [0.924, 1.47, 13.481], [1.58, 1.563, 18.596], [8.33, 5.455, 14.238], [2.331, 3.867, 13.536], [2.924, 7.35, 14.704], [4.022, 4.486, 15.5], [10.273, 1.127, 16.191], [3.605, 7.396, 19.749], [7.998, 8.899, 11.52]]}, "structure_after_r2SCAN": {"cell_angstrom": [10.5, 10.5, 29.0], "elements": "O O O O O O Si O Si Si Si O O O O O Si Si Si O O O O O O Si Si Si O O O Si O O O O Si O O O O Si O O O O Si Si O O Si Si O O Si O O O O O Si Si Si Si O O O Si O O O Si O O Hf O O Hf Hf Hf O O O Hf O O O O Hf O O O Hf O O Hf O O O O Hf O Hf O O Hf O O O O O O Hf Hf Hf O Hf Hf O O O Hf Hf O Hf O O O Hf O Hf O O O O O O O O Hf Hf O O Hf Ga O Ba O O Ba Ga Ga Ga O O Ba Ba O O O O O", "tags": "010001100100101110101101100111011110100001101111011100001100000110101010222211121121122122122121222111221222211122111111122211121211212121222211111111111111111111", "positions_angstrom": [[2.609, 7.785, 8.16], [4.852, 4.929, 12.276], [5.663, 5.964, 8.377], [4.306, 8.141, 6.212], [8.296, 1.01, 6.048], [8.605, 0.248, 10.04], [7.273, 1.981, 13.195], [8.242, 5.737, 7.372], [5.286, 4.387, 8.311], [9.24, 7.769, 16.13], [10.488, 8.053, 6.326], [6.395, 3.799, 7.301], [2.334, 3.118, 9.855], [2.153, 3.563, 5.592], [5.528, 3.881, 9.838], [1.085, 9.9, 9.237], [0.476, 6.17, 10.996], [8.825, 5.439, 5.885], [1.259, 8.345, 8.916], [3.838, 4.085, 7.649], [4.19, 1.403, 9.282], [1.447, 6.045, 12.295], [0.274, 1.742, 5.882], [6.756, 3.108, 12.105], [6.869, 6.369, 11.859], [6.728, 1.001, 6.378], [0.624, 3.317, 6.126], [5.36, 6.481, 12.485], [7.875, 6.998, 9.554], [0.052, 0.023, 11.35], [6.477, 1.127, 8.006], [5.447, 0.433, 9.028], [9.447, 6.515, 11.578], [6.088, 10.496, 10.442], [4.182, 2.589, 11.637], [6.797, 8.0, 7.396], [0.799, 3.42, 9.302], [1.538, 8.068, 5.808], [9.853, 0.628, 8.076], [2.889, 5.972, 6.136], [6.051, 10.086, 5.955], [1.368, 0.124, 12.249], [0.035, 2.135, 9.878], [4.785, 4.361, 5.232], [2.549, 0.736, 11.278], [0.384, 4.804, 10.118], [3.234, 1.906, 10.458], [10.246, 0.471, 9.692], [9.567, 6.902, 5.588], [7.366, 0.494, 12.563], [7.556, 10.262, 11.1], [8.042, 7.207, 11.109], [9.976, 4.324, 5.556], [4.895, 9.647, 8.276], [7.15, 6.618, 8.189], [6.222, 2.207, 5.395], [1.879, 9.212, 12.888], [1.092, 7.457, 10.268], [7.487, 4.775, 5.123], [0.604, 3.731, 7.68], [3.409, 4.463, 6.115], [5.507, 8.925, 6.958], [6.265, 3.812, 5.681], [5.386, 3.644, 11.418], [4.235, 7.478, 11.961], [0.049, 7.833, 7.977], [8.696, 2.455, 13.722], [2.859, 7.511, 6.576], [8.233, 8.285, 15.036], [9.984, 9.557, 5.977], [6.204, 1.9, 14.42], [9.77, 0.587, 6.469], [9.007, 2.775, 21.456], [2.014, 8.026, 21.463], [7.258, 9.439, 21.942], [3.758, 0.38, 23.47], [0.25, 3.259, 19.649], [3.591, -0.157, 17.639], [2.194, 2.502, 19.339], [5.509, 1.526, 23.044], [0.29, 6.68, 19.185], [3.999, 1.367, 19.153], [3.763, 8.071, 23.421], [0.094, -0.096, 17.56], [5.677, 6.773, 14.058], [2.011, 5.304, 21.654], [7.26, 5.63, 23.466], [7.23, 4.011, 19.77], [7.259, 4.189, 21.94], [2.01, 2.776, 21.459], [6.505, 1.734, 17.557], [5.513, 2.773, 21.457], [3.759, 9.438, 21.945], [4.124, 1.256, 16.329], [9.009, 8.024, 21.46], [4.592, 6.078, 15.582], [0.261, 5.63, 23.468], [5.508, 0.052, 21.656], [7.26, 0.381, 23.466], [7.144, 1.406, 19.996], [7.245, 5.157, 17.714], [2.42, 3.761, 17.886], [9.009, 1.527, 23.041], [3.761, 2.821, 23.415], [3.734, 8.923, 16.095], [2.012, 6.775, 23.046], [2.01, 0.053, 21.655], [0.259, 0.381, 23.468], [3.762, 5.628, 23.466], [0.245, 9.203, 19.81], [0.26, 3.684, 14.778], [3.687, 9.183, 19.592], [0.26, 9.44, 21.944], [3.76, 4.189, 21.94], [9.116, 7.782, 19.379], [9.267, 8.726, 17.516], [5.586, 2.548, 19.405], [3.773, 5.172, 18.332], [5.683, 9.574, 17.914], [7.354, 9.164, 19.775], [5.378, 3.967, 17.903], [5.51, 6.776, 23.042], [2.01, 1.526, 23.044], [0.259, 8.072, 23.419], [5.534, 7.956, 19.191], [3.814, 3.864, 19.931], [6.557, 4.722, 15.814], [9.01, 0.05, 21.653], [1.927, 7.89, 19.364], [5.508, 8.024, 21.457], [5.415, 2.74, 16.081], [8.688, 3.782, 17.691], [5.51, 5.301, 21.651], [2.752, 6.359, 17.017], [7.257, 8.072, 23.416], [9.043, 0.806, 18.445], [7.26, 2.823, 23.418], [7.35, 6.737, 19.132], [0.257, 2.823, 23.415], [0.26, 4.191, 21.941], [9.01, 6.776, 23.045], [9.011, 5.303, 21.654], [5.357, 6.542, 17.51], [8.814, 2.647, 19.324], [10.326, 1.926, 14.5], [0.307, 7.507, 15.707], [0.415, 4.882, 16.972], [1.739, 8.963, 17.603], [8.682, 6.337, 16.749], [6.036, 9.564, 14.818], [2.543, 7.537, 12.757], [7.163, 0.185, 18.582], [2.171, 7.857, 15.97], [1.16, 1.286, 13.388], [1.699, 0.935, 18.181], [8.487, 5.168, 14.065], [2.36, 3.778, 13.409], [2.946, 6.854, 14.481], [4.033, 4.212, 15.443], [10.304, 0.694, 15.858], [3.692, 6.692, 19.606], [7.815, 8.723, 11.562]]}, "run_times": ["melt and quench of 2 cells with the learned potential PET-MAD, 64 runs (162 atoms): 2,363 to 5,085 s each on 4 vCPUs (AMD EPYC, Intel Xeon).", "r²SCAN relaxation, 128 runs (162 atoms): 105 to 721 s each on 16 vCPUs (AMD EPYC, Intel Xeon).", "HSE06 single point, 4 runs (162 atoms): 420 to 1,134 s each on 16 vCPUs (AMD EPYC, Intel Xeon)."]}